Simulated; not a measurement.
{"formula": "BaCa5Te6", "space_group": "C2/m", "property": "point defect", "of": {"defect": "Mn on Ca's site", "site": ["Ca", "2d", 0, 0.5, 0.5]}, "method": {"name": "r²SCAN+rVV10 supercell at one k-point, searched from several starting structures in PBEsol, corrected for its size, and set against HSE06's band edges", "program": "VASP 6.6.1, with our DFT code for the band edges and the permittivity, and pydefect 0.10.1 for the correction", "known_error": "Twenty-nine levels of Ti to Cu, nearly all in tetrahedral semiconductors, were 0.2 eV from measured ones on average, but both in gaps of over 3.5 eV were 0.8 too high; formation energies were 0.5 eV off for Schottky and Frenkel pairs, nearly all in halides, and a like calculation of neutral oxygen vacancies was 0.8 eV off."}, "notes": ["Charges from +3 to −1 were calculated, in a supercell of 48 atoms whose images lie 12.1 Å apart. There, at one mean-value k-point, away from Γ, VASP relaxed 30 defect structures with PBEsol, and then, with r²SCAN+rVV10, the best at each charge that the defect held. A relaxation stops, often at its first step in the second functional, once it is predicted to gain under 4 meV more in the first or 8 meV in the second, and that gain is counted. One that runs out of steps may have up to 50 meV left. The size correction (after Kumagai and Oba) uses a static permittivity of 11.7 to 12.0 by axis. Of three sites it is on the one that is lowest at a charge of +3, by 0.07 and 0.23 eV in PBEsol. Its other charges were started only there, and on another site its levels may differ.", "Where Mn has a partly filled d or f shell, its levels are less sure, since r²SCAN misplaces such a shell.", "The remaining notes are on the crystal's structure and ground state.", "The gap in r²SCAN+rVV10 is typically 20 to 30% too narrow, by our tests.", "With spin–orbit coupling a gap in r²SCAN+rVV10 is usually too narrow, so it needn't be nearer the real one than the gap without."], "structure": {"cell": {"a": 7.926, "b": 13.724, "c": 7.918, "beta": 109.57}, "sites": [["Ba", "2a", 0, 0, 0], ["Ca", "2d", 0, 0.5, 0.5], ["Ca", "4g", 0, 0.3323, 0], ["Ca", "4h", 0, 0.1632, 0.5], ["Te", "4i", 0.2622, 0, 0.7416], ["Te", "8j", 0.2391, 0.3257, 0.7414]], "relaxed_in": "r²SCAN+rVV10", "starting_structure": "a calculated one from the Alexandria database"}, "values": {"host_band_gap_eV": 2.26, "stable_charges": [1, 0], "transition_levels": [{"charges": "+1/0", "above_valence_band_eV": 0.07, "below_conduction_band_eV": 2.19}], "formation_energy_with_fermi_level_at_valence_band_top_eV": {"+2": 0.98, "+1": 0.53, "0": 0.6, "-1": 3.28}, "formation_energy_with_fermi_level_in_mid_gap_eV": 0.6, "growth_for_these_energies": {"favours_the_defect": "most", "chemical_potentials_from_elements_at_0_K_eV": {"Mn": 0.0, "Ca": -2.6}, "in_equilibrium_with": ["the phases into which the crystal would decompose, in its place", "solid BaTe from the Materials Project", "solid CaTe from the Materials Project", "solid Ba₂MnTe₃ from the Materials Project"]}, "unpaired_electrons": {"+1": 4, "0": 5}}, "ground_state": {"method": "r²SCAN+rVV10", "program": "our DFT code", "energy_above_hull_meV_per_atom": 25, "magnetic_order": "none"}, "notes_on_the_results": {"notes": ["Aligned by the mean electrostatic potential, HSE06's valence-band top lies 0.24 eV below r²SCAN+rVV10's, and its conduction-band bottom 0.18 eV above r²SCAN+rVV10's, whose gap is 1.84 eV with the supercell's settings. These values leave out spin–orbit coupling, which narrows the ground state's gap by 0.26 eV. Unless it is said below, a deep level stays put while those edges move, so its depth changes by that edge's shift.", "No negative state was found to be stable in the gap (though the crossing (0/−1) lies only 0.42 eV inside the conduction band).", "At a charge of +1, with four unpaired electrons and 93% of the atoms' spin on one Mn, it has 6 Te at 2.80 to 3.10 Å, where Ca had 6 Te at 3.10 to 3.25 Å. At a charge of 0, with five unpaired electrons and 98% of the atoms' spin on one Mn, it has 6 Te at 2.92 to 3.18 Å, where Ca had 6 Te at 3.10 to 3.25 Å.", "These energies put the crystal 25 meV per atom above its competing phases of other formulas, which is within the functional's error, so it is taken as level with them, which narrows the chemical potentials' range or fixes them.", "Elemental Mn is taken as antiferromagnetic, body-centred cubic δ-Mn. That came out below α-Mn, the real form at room temperature, in the collinear magnetic orders that we calculated.", "At a charge of +2 and −1, where it isn't stable, the last carriers may be the band's own, which only so small a cell holds near the defect. The level (+1/0) lies inside r²SCAN's own valence band, and would leave the gap if it moved with that edge to HSE06's. The level (+1/0) lies so near the valence-band top that the charge +1 may not be stable. Only the nearest neighbours are listed, so longer bonds may be left out."]}, "run_times": {"this_property": ["Our DFT code, r²SCAN single point, 2 runs (12 atoms): 14 s (3×3×3 k-mesh) and 36 s (96 k-points) on 4 vCPUs (AMD EPYC).", "Our DFT code, r²SCAN single point with band energies, 2 runs (12 atoms, 3×3×3 k-mesh): 14 s (bands at 52 k-points) and 16 s (bands at 80 k-points) on 16 vCPUs (AMD EPYC).", "Our DFT code, r²SCAN single point with band energies (12 atoms, 3×3×3 k-mesh, bands at 26 k-points): 26 s on 4 vCPUs (AMD EPYC).", "Our DFT code, HSE06 single point with band energies, 2 runs (12 atoms, 3×3×3 k-mesh): 2.3 min (bands at 1 k-point) and 3.0 min (bands at 3 k-points) on 16 vCPUs (Intel Xeon).", "Our DFT code, r²SCAN single point with band energies (12 atoms, 60 k-points, bands at 4 k-points): 8 s on 4 vCPUs (AMD EPYC).", "Our DFT code, r²SCAN DFPT Γ-point phonons, permittivity and Born charges with their ground state (12 atoms, 36 k-points, further k-points of its own for the field's response): 2.3 min on 16 vCPUs (Intel Xeon).", "pydefect, finite-size charge corrections, 30 runs: 1 to 4 s each on 4 vCPUs (AMD EPYC), summing to 63 s.", "Its runs, timed or not, include those on the perfect crystal, and any on an element, but not those behind its hull of competing phases."]}}